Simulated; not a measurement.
{"material": "amorphous Hf₉₁Sc₉ oxynitride with 44% N", "family": "amorphous high-κ oxides", "design": {"base": "Hf", "second": "Sc", "second_percent": 9, "third": null, "third_percent": 0, "fourth": null, "fourth_percent": 0, "nitrogen": 44}, "nominal_atomic_percent": {"Hf": 34.97, "N": 27.09, "O": 34.48, "Sc": 3.46}, "method": "One cell of this glass, which learned potentials quenched from the melt and DFT then relaxed. One cell's values scatter about the glass's. Springs kept the hot anions from pairing. So fast a quench leaves more disorder than a real glass has, and the composition may really crystallise or unmix. VASP then calculated the cells in r²SCAN+rVV10 at one k-point, without spin. A cell counts as relaxed if no force is over 0.15 eV/Å. A learned potential proposes how the ions follow a strain or a field, and directions in which it slides are pinned. That can leave one cell's modulus a fifth too high. The moduli are Voigt's averages, an upper bound. Neighbours are counted within 1.32 times the cation's usual distance to its three nearest anions, and their means are over the cations. The mean bond length averages each kind of bond's median. The formation energy is from the elements' crystals and molecules, whose runs had their own cutoff and k-meshes, with no correction. The electrons' responses are plain r²SCAN's. The spectrum is of independent electrons on a finer mesh, with the empty bands raised by HSE06's shift. Tauc's line is fitted where α is 30,000 to 200,000 per cm, and no gap is given where it ends well below the cells' lowest transitions. The index is at 633 nm, from ε∞ in a finite field, with that spectrum's dispersion.", "check_against_measurements": {"summary": "Against measurements on dense films and bulk glasses of oxides and oxynitrides, this method's mean error, and its root-mean-square error in a change, were: density 1% low and 5% (45 cases); Young's modulus 18% low and 21% (29 cases); index 1% high and 3% (34 cases); dielectric constant κ 3% low and 37% (76 cases); Tauc gap 13% low and 23% (31 cases, and 1 with no value). Over amorphous materials of all sorts, they were 1% high and 2% for 50 bond lengths, and 1% high and 13% for 53 coordination numbers. No formation energy or thermal conductivity was compared.", "properties": {"density": {"bar": "met", "least_change_taken_as_resolved": "12%"}, "Young's modulus": {"bar": "missed, with an error in a change of 21% (23% among films), against a bar of 11% and 64% for predicting no change", "least_change_taken_as_resolved": "26%"}, "refractive index": {"bar": "missed, with an error in a change of 4.1% among films, against a bar of 3.5% and 19% for predicting no change", "least_change_taken_as_resolved": "7%"}, "dielectric constant κ": {"bar": "missed, with an error in a change of 37% (45% among films), against a bar of 15% and 90% for predicting no change", "least_change_taken_as_resolved": "57%"}, "Tauc gap": {"bar": "missed, with an error in a change of 23%, against a bar of 9% and 39% for predicting no change", "least_change_taken_as_resolved": "26%"}, "mean bond length": {"bar": "missed, with an error in a change of 2.7% among films, against a bar of 2% and 22% for predicting no change", "least_change_taken_as_resolved": "4%"}, "mean coordination number": {"bar": "missed, with an error in a change of 13% (15% among films), against a bar of 10% and 69% for predicting no change", "least_change_taken_as_resolved": "17%"}}}, "atoms_in_the_cell": {"Hf": 35, "N": 27, "O": 34, "Sc": 3}, "density_g_per_cm3": 9.518, "youngs_modulus_gpa": 164.858, "mean_coordination": 5.737, "mean_bond_length_angstrom": 2.123, "formation_energy_ev_per_atom": -2.826, "static_dielectric_constant": 23.649, "refractive_index": 2.418, "tauc_gap_ev": 3.517, "bulk_modulus_gpa": 155.723, "shear_modulus_gpa": 62.278, "electronic_dielectric_constant": 5.511, "hse06_gap_between_levels_at_gamma_ev": 2.972, "failures": [], "structure_from_the_learned_potential": {"cubic_cell_side_angstrom": 10.829, "positions_angstrom": {"Hf": [[2.549, 7.705, 5.151], [9.685, 9.142, 0.865], [3.044, 3.37, 0.244], [5.465, 2.753, 2.294], [5.192, 5.943, 0.263], [8.372, 6.243, 9.157], [4.228, 10.091, 6.92], [10.558, 9.495, 5.401], [10.754, 7.138, 3.269], [1.038, 6.326, 0.232], [4.989, 10.789, 3.948], [9.614, 0.545, 8.641], [0.67, 8.669, 8.473], [0.393, 1.497, 0.943], [3.271, 0.37, 1.135], [6.819, 9.065, 9.5], [2.887, 5.408, 8.568], [10.628, 6.141, 6.402], [8.065, 3.534, 7.538], [8.03, 4.631, 4.584], [5.154, 5.781, 3.553], [5.568, 6.526, 6.952], [8.847, 3.571, 0.183], [0.311, 4.019, 2.959], [2.076, 1.083, 3.975], [0.286, 3.511, 8.897], [3.544, 8.452, 9.622], [5.006, 3.123, 7.597], [6.512, 1.263, 10.408], [7.917, 8.255, 4.445], [2.24, 0.953, 8.489], [5.985, 8.828, 1.781], [2.527, 8.452, 2.016], [8.212, 6.346, 1.603], [2.496, 4.386, 5.436]], "N": [[2.113, 1.575, 10.419], [7.301, 2.399, 0.999], [9.977, 2.049, 10.046], [2.73, 9.517, 0.193], [9.252, 5.35, 3.112], [1.242, 8.639, 3.875], [9.291, 4.345, 9.019], [1.335, 5.958, 4.912], [9.403, 4.419, 6.171], [6.173, 6.728, 1.967], [0.479, 8.068, 1.277], [1.221, 2.98, 4.566], [4.078, 4.908, 6.847], [2.433, 9.809, 8.193], [8.634, 10.081, 4.975], [9.905, 2.885, 1.802], [9.692, 7.433, 5.122], [1.544, 0.304, 2.215], [1.843, 7.16, 9.239], [1.6, 4.514, 10.104], [4.211, 8.043, 6.508], [8.742, 8.131, 2.503], [3.948, 1.542, 3.062], [3.807, 1.532, 7.421], [4.254, 9.705, 2.28], [4.536, 4.374, 1.367], [6.609, 6.304, 5.078]], "O": [[6.609, 2.539, 8.851], [4.735, 1.725, 0.401], [6.816, 10.241, 0.564], [4.562, 6.495, 9.084], [7.227, 5.312, 10.765], [5.815, 0.013, 5.891], [10.439, 9.865, 9.872], [7.077, 7.662, 8.121], [6.943, 5.183, 7.959], [8.828, 1.632, 7.049], [6.255, 9.149, 3.738], [4.099, 3.885, 9.354], [1.653, 3.064, 1.743], [1.016, 8.044, 6.563], [5.108, 9.846, 8.8], [3.879, 4.366, 4.086], [0.437, 0.52, 5.094], [1.08, 5.695, 2.199], [9.763, 5.725, 0.285], [6.629, 1.18, 3.489], [8.84, 2.43, 4.389], [3.68, 7.241, 3.513], [0.558, 1.821, 7.701], [8.301, 7.919, 10.576], [6.523, 4.106, 3.348], [3.247, 10.491, 5.062], [6.576, 3.041, 6.177], [3.149, 6.883, 0.72], [10.315, 9.994, 7.345], [10.0, 7.028, 8.214], [9.642, 0.177, 1.556], [5.426, 8.125, 10.705], [7.756, 0.008, 9.109], [1.268, 4.653, 7.367]], "Sc": [[10.432, 2.264, 5.706], [8.484, 1.486, 2.57], [7.527, 0.989, 5.46]]}}, "structure_relaxed_by_dft": {"cubic_cell_side_angstrom": 10.842, "positions_angstrom": {"Hf": [[2.553, 7.727, 5.165], [9.682, 9.154, 0.871], [3.039, 3.36, 0.238], [5.472, 2.755, 2.298], [5.195, 5.93, 0.259], [8.382, 6.263, 9.177], [4.242, 10.101, 6.923], [10.585, 9.501, 5.422], [10.768, 7.152, 3.26], [1.033, 6.33, 0.228], [4.995, 10.793, 3.949], [9.624, 0.547, 8.657], [0.678, 8.684, 8.497], [0.378, 1.482, 0.928], [3.27, 0.361, 1.137], [6.83, 9.085, 9.508], [2.887, 5.429, 8.57], [10.641, 6.161, 6.412], [8.061, 3.544, 7.561], [8.033, 4.625, 4.608], [5.167, 5.788, 3.563], [5.585, 6.548, 6.981], [8.85, 3.577, 0.199], [0.312, 4.022, 2.952], [2.075, 1.079, 3.971], [0.28, 3.54, 8.879], [3.564, 8.462, 9.635], [5.019, 3.155, 7.615], [6.519, 1.27, 10.425], [7.924, 8.266, 4.476], [2.233, 0.967, 8.474], [6.025, 8.833, 1.776], [2.561, 8.435, 2.014], [8.208, 6.332, 1.624], [2.49, 4.378, 5.439]], "N": [[2.127, 1.558, 10.424], [7.307, 2.409, 1.008], [9.983, 2.064, 10.05], [2.726, 9.502, 0.202], [9.273, 5.34, 3.123], [1.246, 8.65, 3.879], [9.298, 4.36, 9.035], [1.344, 5.966, 4.919], [9.428, 4.407, 6.184], [6.159, 6.726, 1.954], [0.466, 8.066, 1.28], [1.208, 2.976, 4.555], [4.083, 4.932, 6.85], [2.442, 9.829, 8.198], [8.654, 10.094, 4.995], [9.909, 2.868, 1.806], [9.701, 7.437, 5.128], [1.527, 0.301, 2.216], [1.854, 7.166, 9.247], [1.599, 4.518, 10.101], [4.232, 8.062, 6.519], [8.734, 8.131, 2.51], [3.947, 1.52, 3.043], [3.813, 1.565, 7.42], [4.278, 9.7, 2.267], [4.54, 4.362, 1.364], [6.623, 6.307, 5.081]], "O": [[6.615, 2.557, 8.877], [4.742, 1.712, 0.405], [6.856, 10.261, 0.567], [4.567, 6.525, 9.084], [7.235, 5.322, 10.775], [5.825, 0.018, 5.9], [10.458, 9.895, 9.898], [7.093, 7.685, 8.123], [6.953, 5.202, 7.974], [8.821, 1.638, 7.07], [6.281, 9.175, 3.735], [4.109, 3.923, 9.371], [1.633, 3.073, 1.717], [1.02, 8.046, 6.575], [5.116, 9.858, 8.806], [3.872, 4.371, 4.084], [0.45, 0.514, 5.114], [1.078, 5.711, 2.204], [9.762, 5.723, 0.304], [6.626, 1.182, 3.495], [8.84, 2.423, 4.399], [3.692, 7.246, 3.538], [0.545, 1.833, 7.704], [8.308, 7.927, 10.591], [6.536, 4.119, 3.347], [3.258, 10.487, 5.066], [6.585, 3.076, 6.185], [3.157, 6.869, 0.71], [10.346, 10.015, 7.363], [10.013, 7.046, 8.231], [9.645, 0.169, 1.572], [5.448, 8.142, 10.718], [7.762, 0.016, 9.116], [1.288, 4.66, 7.366]], "Sc": [[10.43, 2.253, 5.708], [8.486, 1.482, 2.576], [7.538, 0.982, 5.472]]}}, "run_times": ["melt and quench on the learned potential PET-MAD-S 1.6 (with VASP's single points, to correct its pressure), 6 runs (99 to 104 atoms): 7,464 to 16,432 s each on 4 vCPUs (AMD EPYC).", "r²SCAN+rVV10 relaxation in VASP, 6 runs (99 to 104 atoms): 815 to 1,812 s each on 16 vCPUs (AMD EPYC, Intel Xeon).", "r²SCAN response to a field in VASP, 4 runs (99 to 104 atoms): 2,470 to 3,361 s each on 16 vCPUs (AMD EPYC).", "r²SCAN+rVV10 force constants in VASP, 4 runs (99 to 104 atoms): 799 to 1,242 s each on 16 vCPUs (AMD EPYC).", "r²SCAN+rVV10 elastic constants in VASP, 6 runs (99 to 104 atoms): 1,157 to 3,549 s each on 16 vCPUs (AMD EPYC, Intel Xeon).", "HSE06 levels in VASP, 4 runs (99 to 104 atoms): 337 to 541 s each on 16 vCPUs (AMD EPYC).", "r²SCAN optical spectrum in VASP, 4 runs (99 to 104 atoms): 755 to 1,254 s each on 16 vCPUs (AMD EPYC, Intel Xeon)."]}